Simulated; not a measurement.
{"formula": "CeCrTiO6", "space_group": "P4_2nm", "property": "relaxed structure and formation energy", "method": {"name": "r²SCAN+U (U = 1 eV on Ce, 1 eV on Cr and 1.4 eV on Ti)", "program": "dft", "known_error": "On oxides and halides of Ce and uranium in our tests, it missed measured formation enthalpies by 0.04 eV per atom on average."}, "notes": ["A learned potential took the relaxation's first steps, and DFT finished it. No distortion of lower symmetry was looked for, except any that an order of spins or orbitals brings, so the crystal may be unstable against one.", "The hull is built from a list of measured and predicted phases of these elements, in the same method. Most of those were relaxed by a learned potential and then loosely by DFT, which in a few left the potential's cell as it was.", "The energies of the metals with a U, and of O₂, F₂ and Cl₂, each have a shift that is fitted to measured formation enthalpies.", "A label such as O1 counts that element's sites, in the structure's order.", "The formation energy is relative to Ce's fitted energy, Cr's fitted energy, Ti's fitted energy and O₂'s fitted energy.", "Our list of phases has no other structure of this formula, so none was compared.", "r²SCAN+U can choose the wrong magnetic order, or give one to a crystal that really has none."], "caution": "Some of these results are doubtful; see the notes after them.", "structure": {"cell": {"a": 4.7, "c": 9.52}, "sites": [["Ce", "2a", 0, 0, 0], ["Cr", "2a", 0, 0, 0.3284], ["Ti", "2a", 0, 0, 0.6618], ["O", "4c", 0.1748, 0.1748, 0.494], ["O", "4c", 0.2094, 0.2094, 0.1848], ["O", "4c", 0.2161, 0.2161, 0.8111]], "relaxed_in": "r²SCAN+U (U = 1 eV on Ce, 1 eV on Cr and 1.4 eV on Ti)", "before_relaxation": {"source": "a calculated one from the Alexandria database", "space_group": "P4_2nm", "cell": {"a": 4.75, "c": 9.599}, "sites": [["Ce", "2a", 0, 0, 0], ["Cr", "2a", 0, 0, 0.3288], ["Ti", "2a", 0, 0, 0.6621], ["O", "4c", 0.1756, 0.1756, 0.4948], ["O", "4c", 0.2094, 0.2094, 0.1831], ["O", "4c", 0.2132, 0.2132, 0.811]]}}, "values": {"formation_energy_eV_per_atom": -2.867, "energy_above_hull_meV_per_atom": 182, "band_gap_eV": 0.53, "gap_is_direct": true, "least_direct_gap_eV": 0.53, "density_g_per_cm3": 5.31, "volume_Å3_per_atom": 11.68, "magnetic_order": "ferromagnetic", "kind_of_order_is_decided_in_this_method": true, "net_moment_μB_per_formula_unit": 2.0, "dimensions_of_bonding": 3, "is_polar": true, "nearest_neighbours_Å": {"Cr–O": 1.89, "Ti–O": 1.94, "Ce–O": 2.16}, "neighbours": {"Ce": "6 O (2 at 2.16, 2 at 2.24 and 2 at 2.30 Å) [CeO₆ octahedron, angles 77 to 103°]", "Cr": "6 O (2 at 1.89, 2 at 1.95 and 2 at 1.96 Å) [CrO₆ octahedron, angles 73 to 98°]", "Ti": "6 O (2 at 1.94, 2 at 1.97 and 2 at 2.02 Å) [TiO₆ octahedron, angles 72 to 99°]", "O1": "1 Cr at 1.96 Å, 1 Ti at 1.97 Å and 1 Ce at 2.16 Å", "O2": "1 Ti at 1.94 Å, 1 Cr at 1.95 Å (Ti–O–Cr 142°) and 1 Ce at 2.24 Å", "O3": "1 Cr at 1.89 Å, 1 Ti at 2.02 Å (Cr–O–Ti 140°) and 1 Ce at 2.30 Å"}, "shortest_distances_of_other_pairs_Å": {"Ce–Cr": 3.13, "Cr–Ti": 3.17, "Ce–Ti": 3.22}, "lowest_mixture_of_other_formulas": [{"formula": "CeO2", "space_group": "Fm-3m", "share_of_atoms": 0.333, "formation_energy_eV_per_atom": -3.768, "structure_is_from": "the Materials Project"}, {"formula": "CrO2", "space_group": "P4_2/mnm", "share_of_atoms": 0.333, "formation_energy_eV_per_atom": -2.077, "structure_is_from": "the Materials Project"}, {"formula": "TiO2", "space_group": "I4_1/amd", "share_of_atoms": 0.333, "formation_energy_eV_per_atom": -3.301, "structure_is_from": "the Materials Project"}], "energy_above_that_mixture_meV_per_atom": 182}, "notes_on_the_results": {"notes": ["Through its 6 O, Ce shares edges with 1 Cr and 1 Ti, and corners with 4 Cr and 4 Ti. Through its 6 O, Cr shares edges with 1 Ce and 1 Ti, and corners with 4 Ce and 4 Ti. Through its 6 O, Ti shares edges with 1 Ce and 1 Cr, and corners with 4 Ce and 4 Cr.", "The TiO₂ in the mixture lies 8 meV per atom below its usual form, which is in space group P4_2/mnm (COD 9001681).", "Occupations of the f and d shells' natural orbitals, out of 1 for each spin, with U = 1 eV on Ce and 1 eV on Cr and 1.4 eV on Ti: Ce, majority 0.15, 0.12, 0.10, 0.04 × 2, 0.03, 0.00 and minority 0.13, 0.11, 0.07, 0.04, 0.03 × 2, 0.00; Cr, majority 0.97 × 2, 0.44, 0.39, 0.37 and minority 0.31, 0.30, 0.18, 0.14, 0.12; Ti, majority 0.29 × 2, 0.19, 0.18, 0.16 and minority 0.28 × 2, 0.16 × 2, 0.13.", "The electrons with a U may settle in several states, and this is the lowest that a search found in this cell.", "The band gap is direct, at Γ. Both edges of the gap belong to the majority spin.", "In our tests on oxides of tetravalent or pentavalent Cr, so narrow a gap in r²SCAN with a U was typically a quarter of HSE06's. So it may be several times too narrow, though the only one that we could set against measurement was too wide."]}, "run_times": {"relaxation_and_ground_state": ["The learned potential PET-OMat, first guess at the structure, which DFT may not use (18 atoms): 7 s on 4 vCPUs (Intel Xeon).", "r²SCAN+U single point, 13 runs (18 atoms): from 27 s (32 k-points, spin-polarised, light settings) to 2.4 min (196 k-points, spin-polarised) on 4 vCPUs (Intel Xeon), summing to 17 min.", "r²SCAN+U single point, 10 runs (spin-polarised): from 14 s (18 atoms, 256 k-points, light settings) to 3.8 min (72 atoms, 64 k-points, light settings) on 16 vCPUs, summing to 11 min.", "r²SCAN+U search for the lowest filling of the orbitals, 2 runs (18 atoms, 18 k-points, spin-polarised, light settings): 20 to 86 s each on 4 vCPUs (Intel Xeon).", "r²SCAN+U relaxation (18 atoms, 100 k-points, spin-polarised, 8 steps): 2.2 min on 16 vCPUs (Intel Xeon).", "r²SCAN+U single point with band energies, 2 runs (18 atoms, 196 k-points, spin-polarised): 50 s (bands at 4 k-points) and 65 s (bands at 66 k-points) on 16 vCPUs (Intel Xeon).", "Together these used 5.3 vCPU-hours."]}}